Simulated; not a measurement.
{"material": "amorphous SiO₂/largely crystalline HfO₂ with an oxide layer of 75% Tc and 25% B", "family": "dipole layers between amorphous silica and largely crystalline hafnia", "design": {"dopant": "B", "codopant": "Tc", "share": 75}, "added_cations_1e14_per_cm2": {"B": 1.81, "Tc": 5.44}, "method": "Learned potentials made this structure. NEP89 quenched the two films, and PET-MAD relaxed them, and then, with every mass set to 25 u, melted the middle of the stack at 5000 K, held it at 3200 K for 4.5 ps, cooled it to 1400 K in 9 ps and then to 100 K, and relaxed it. r²SCAN at 500 eV (PAW, Γ point, dipole correction) then relaxed it for up to 12 steps, towards 0.12 eV/Å. Atoms tagged 0 stayed where the potentials put them, and those tagged 2 moved as one body. The undoped stacks' and crystalline oxides' values were calculated beforehand in the DFT code, with the same PAW files. A threshold shift is the vacuum step of a blank, which is the same stack with a layer of HfO₂, less this stack's. In trials with Tc alone, no chain of bonds joined the silica to the hafnia in 8 of 11 cells. The shift of such a cell is that of two separate faces with the oxide between them, and not of a bonded gate stack.", "check_against_measurements": "This method missed its check: for six elements, differences between mean shifts were 0.32 V off, where 0.25 was allowed and predicting no change gives 0.44. That supports a large change's direction, and not its size. The other quantities are unchecked. No measured shift was compared for B. No measured shift was compared for Tc.", "limits": "There is no silicon channel, gate metal or fixed charge, and the layer was put at the interface by hand. The potentials have no explicit long-range electrostatics. PET-MAD's energies favour large dipoles more than r²SCAN's do, so it probably exaggerates differences between layers. The slab's free faces can set its gap. The melt's height is fixed by an assumed volume for each oxide, which the added thickness mostly repeats.", "note": "This is one small glass. Its step scatters from glass to glass by 0.6 to 1.2 V, depending on the layer, so only the mean of many is a prediction. A state's shares are as the DFT code divides it among the atoms, and another division would give other shares.", "zero_of_the_shifts": "The blank only adds HfO₂ to HfO₂, which should shift nothing, yet its vacuum step lies 0.26 ± 0.05 V from that of the stack with no layer, for an unknown cause. So the zero of these shifts is unsure by about that much, and those from the blank were mostly more negative than the measured ones.", "left_out_of_the_mean_because": "the gap was under 0.2 eV", "r2SCAN": {"vacuum_step_hafnia_less_silica_eV": 0.63, "slab_gap_eV": 0.025, "highest_filled_state_shares": {"O": 0.95, "Si": 0.0, "Hf": 0.03, "B": 0.01, "Tc": 0.0}, "lowest_empty_state_shares": {"O": 0.45, "Si": 0.02, "Hf": 0.0, "B": 0.0, "Tc": 0.52}, "threshold_shift_V": -1.596, "largest_force_left_eV_per_angstrom": 0.193, "dopants": {"B": {"effective_coordination_number": 2.9, "oxygen_bond_angstrom": 1.368, "share_of_its_oxygens_on_Si": 0.17, "share_of_its_oxygens_on_Hf": 0.83}, "Tc": {"effective_coordination_number": 4.12, "oxygen_bond_angstrom": 1.744, "share_of_its_oxygens_on_Si": 0.12, "share_of_its_oxygens_on_Hf": 0.5}}, "Si_O_Si_bridges": 46, "oxygens_on_one_Si": 4, "O_O_bonds": 0}, "structure_from_the_learned_potentials": {"cell_angstrom": [10.5, 10.5, 31.0], "elements": "O Si Si Si O O O Si O O O O O O O Si O O Si Si O O Si O O Si O O Si O Si O Si O Si O O O Si O O O O O Si Si O O O Si O O O O Si O O Si O O O O O Si O Si O Si Si Si O O O O Hf O O O Hf Hf O Hf O Hf Hf O O Hf O O O O Hf O O O O Hf Hf O O O Hf O O Hf O O O O Hf O Hf Hf O O Hf Hf Hf O O O O O O O O O Hf O O Hf Hf Hf Hf O O O O Hf O O O O B O Tc O O O O Tc B O O O O O O O O O O Tc O Tc O O O Tc O O O O O Tc", "tags": "00010101100101010011101101110001011110000001000010010101011110101100010112121211111222221212111212222222112122211212121121221211112122121122211111111111111111111111111111111111", "positions_angstrom": [[7.743, 0.365, 5.356], [9.655, 6.299, 7.975], [7.18, 1.645, 6.231], [8.462, 6.674, 10.862], [1.966, 5.513, 5.558], [2.796, 4.003, 9.491], [10.245, 7.582, 7.19], [2.583, 9.442, 10.067], [2.302, 0.501, 10.526], [6.762, 8.245, 5.162], [7.498, 1.3, 7.809], [10.234, 0.414, 10.701], [8.402, 5.485, 7.324], [5.919, 9.434, 12.24], [0.429, 5.288, 7.897], [10.01, 0.26, 12.321], [3.124, 0.401, 6.583], [3.268, 7.054, 7.321], [1.581, 8.428, 12.503], [1.811, 3.871, 10.732], [7.075, 5.871, 10.653], [9.973, 4.476, 5.605], [5.488, 5.964, 10.856], [5.116, 4.439, 11.32], [5.882, 6.712, 7.149], [0.323, 5.642, 12.52], [8.078, 8.151, 11.34], [7.182, 10.152, 9.949], [1.796, 0.036, 7.453], [5.55, 1.588, 6.032], [4.544, 6.226, 7.907], [1.595, 8.424, 10.866], [3.195, 3.532, 7.999], [9.274, 6.707, 9.475], [0.294, 2.828, 14.155], [10.368, 1.648, 13.099], [0.289, 4.299, 13.438], [1.057, 1.199, 8.347], [6.973, 10.341, 8.358], [4.412, 6.795, 5.022], [4.245, 4.676, 7.525], [9.366, 8.758, 5.17], [4.045, 2.17, 8.108], [4.731, 6.352, 9.496], [7.913, 9.271, 5.751], [8.308, 4.665, 5.927], [7.144, 5.593, 5.124], [2.264, 9.379, 8.498], [2.667, 3.3, 12.032], [2.872, 6.86, 5.743], [5.365, 10.351, 8.0], [4.989, 7.016, 11.972], [7.734, 9.245, 7.4], [4.099, 9.055, 10.456], [6.051, 6.814, 5.537], [0.717, 2.744, 10.427], [7.751, 3.126, 5.901], [7.368, 9.587, 11.476], [0.503, 9.592, 12.916], [3.181, 8.736, 12.886], [1.081, 6.985, 13.073], [1.903, 3.441, 6.987], [9.326, 5.964, 12.016], [0.908, 4.65, 6.464], [1.183, 5.259, 11.179], [4.542, 8.592, 11.956], [0.64, 10.018, 6.482], [0.274, 8.526, 5.99], [4.538, 0.976, 7.15], [0.932, 1.213, 9.969], [1.712, 7.989, 5.352], [8.401, 10.458, 12.39], [9.351, 6.461, 14.869], [2.143, 5.845, 24.156], [9.449, 2.548, 22.014], [10.116, 2.35, 23.95], [8.798, 7.136, 22.005], [2.144, 9.345, 24.159], [9.496, 8.435, 18.639], [6.799, 6.255, 18.082], [7.103, 2.564, 13.91], [7.094, 5.942, 21.791], [7.983, 0.402, 15.256], [3.609, 9.344, 25.557], [6.274, 0.601, 24.455], [7.389, 2.352, 24.157], [4.861, 5.85, 23.972], [6.274, 7.599, 24.455], [10.395, 7.056, 19.913], [4.904, 0.598, 25.929], [10.44, 2.179, 20.269], [7.72, 4.101, 25.973], [9.797, 8.998, 21.835], [7.364, 5.976, 19.866], [0.704, 3.778, 22.274], [7.386, 9.35, 24.16], [5.587, 4.776, 17.511], [3.609, 2.344, 25.557], [8.866, 2.349, 25.537], [10.158, 7.599, 25.904], [7.718, 0.602, 25.972], [10.115, 5.848, 23.95], [3.608, 5.844, 25.554], [4.861, 9.35, 23.974], [0.507, 9.461, 20.216], [2.102, 1.87, 21.366], [2.461, 7.594, 25.973], [8.845, 0.424, 21.812], [2.461, 4.094, 25.972], [4.905, 7.596, 25.93], [1.03, 0.594, 24.438], [7.988, 7.755, 17.567], [0.787, 0.965, 18.323], [1.029, 4.094, 24.435], [0.858, 7.679, 22.258], [2.461, 0.594, 25.978], [5.264, 2.421, 21.623], [8.866, 5.848, 25.537], [10.326, 5.665, 21.519], [2.603, 9.016, 18.524], [10.16, 4.096, 25.906], [0.012, 2.794, 18.052], [10.157, 0.599, 25.905], [4.905, 4.098, 25.931], [6.099, 7.711, 22.29], [4.862, 2.351, 23.974], [6.2, 0.621, 22.353], [9.989, 10.082, 17.787], [1.815, 7.894, 20.31], [6.132, 4.138, 22.332], [2.144, 2.343, 24.159], [4.903, 2.998, 17.783], [1.029, 7.595, 24.435], [8.865, 9.348, 25.537], [4.903, 9.461, 21.917], [7.388, 5.85, 24.158], [4.866, 5.631, 20.525], [0.552, 4.837, 16.19], [7.719, 7.599, 25.972], [6.274, 4.1, 24.456], [10.114, 9.349, 23.95], [3.78, 0.855, 21.833], [8.362, 9.206, 20.265], [6.772, 2.437, 16.646], [10.407, 3.277, 19.318], [4.548, 3.796, 14.098], [4.416, 3.259, 12.533], [7.896, 0.84, 18.829], [3.429, 3.509, 21.338], [1.732, 2.585, 14.821], [7.542, 2.172, 20.961], [3.314, 5.119, 20.098], [2.352, 2.047, 15.974], [5.245, 7.691, 18.23], [3.419, 8.501, 21.217], [2.812, 6.466, 19.025], [8.695, 4.458, 21.952], [5.962, 10.068, 20.151], [3.553, 2.533, 16.39], [0.149, 7.298, 17.218], [8.449, 5.176, 17.172], [4.765, 10.323, 17.35], [5.312, 2.394, 19.605], [7.495, 0.418, 20.393], [3.236, 3.95, 18.8], [7.843, 2.058, 15.328], [2.041, 5.768, 21.19], [4.97, 1.7, 12.324], [0.832, 0.73, 22.39], [4.05, 8.806, 17.556], [3.609, 8.236, 16.042], [10.346, 4.527, 19.754], [9.528, 2.787, 15.259], [2.303, 1.278, 19.544], [1.733, 1.029, 16.606], [9.839, 5.97, 16.409]]}, "structure_after_r2SCAN": {"cell_angstrom": [10.5, 10.5, 31.0], "elements": "O Si Si Si O O O Si O O O O O O O Si O O Si Si O O Si O O Si O O Si O Si O Si O Si O O O Si O O O O O Si Si O O O Si O O O O Si O O Si O O O O O Si O Si O Si Si Si O O O O Hf O O O Hf Hf O Hf O Hf Hf O O Hf O O O O Hf O O O O Hf Hf O O O Hf O O Hf O O O O Hf O Hf Hf O O Hf Hf Hf O O O O O O O O O Hf O O Hf Hf Hf Hf O O O O Hf O O O O B O Tc O O O O Tc B O O O O O O O O O O Tc O Tc O O O Tc O O O O O Tc", "tags": "00010101100101010011101101110001011110000001000010010101011110101100010112121211111222221212111212222222112122211212121121221211112122121122211111111111111111111111111111111111", "positions_angstrom": [[7.743, 0.365, 5.356], [9.655, 6.299, 7.975], [7.18, 1.645, 6.231], [8.418, 6.718, 10.821], [1.966, 5.513, 5.558], [2.802, 4.005, 9.486], [10.245, 7.582, 7.19], [2.576, 9.461, 10.068], [2.309, 0.523, 10.515], [6.762, 8.245, 5.162], [7.498, 1.3, 7.809], [10.231, 0.451, 10.696], [8.402, 5.485, 7.324], [5.888, 9.488, 12.228], [0.429, 5.288, 7.897], [9.986, 0.304, 12.319], [3.124, 0.401, 6.583], [3.268, 7.054, 7.321], [1.558, 8.474, 12.494], [1.816, 3.914, 10.732], [7.052, 5.886, 10.604], [9.973, 4.476, 5.605], [5.475, 5.983, 10.854], [5.099, 4.464, 11.361], [5.882, 6.712, 7.149], [0.298, 5.706, 12.439], [8.017, 8.182, 11.298], [7.168, 10.186, 9.943], [1.796, 0.036, 7.453], [5.55, 1.588, 6.032], [4.544, 6.226, 7.907], [1.568, 8.464, 10.856], [3.195, 3.532, 7.999], [9.248, 6.755, 9.444], [0.171, 2.938, 14.099], [10.294, 1.7, 13.091], [0.17, 4.365, 13.321], [1.057, 1.199, 8.347], [6.973, 10.341, 8.358], [4.412, 6.795, 5.022], [4.245, 4.676, 7.525], [9.366, 8.758, 5.17], [4.045, 2.17, 8.108], [4.708, 6.358, 9.493], [7.913, 9.271, 5.751], [8.308, 4.665, 5.927], [7.144, 5.593, 5.124], [2.264, 9.379, 8.498], [2.665, 3.402, 12.058], [2.872, 6.86, 5.743], [5.365, 10.351, 8.0], [4.993, 7.053, 11.958], [7.734, 9.245, 7.4], [4.089, 9.06, 10.441], [6.051, 6.814, 5.537], [0.739, 2.772, 10.428], [7.751, 3.126, 5.901], [7.339, 9.623, 11.476], [0.491, 9.645, 12.905], [3.16, 8.76, 12.86], [1.057, 7.024, 13.038], [1.903, 3.441, 6.987], [9.305, 6.035, 11.955], [0.908, 4.65, 6.464], [1.173, 5.32, 11.106], [4.529, 8.622, 11.951], [0.64, 10.018, 6.482], [0.274, 8.526, 5.99], [4.538, 0.976, 7.15], [0.939, 1.24, 9.975], [1.712, 7.989, 5.352], [8.383, 10.488, 12.37], [9.044, 7.162, 14.66], [2.009, 6.666, 23.997], [9.258, 3.39, 21.875], [9.982, 3.171, 23.791], [8.714, 7.979, 21.837], [2.01, 10.167, 24.0], [9.176, 9.146, 18.458], [6.541, 6.968, 17.928], [6.97, 3.224, 13.764], [7.003, 6.806, 21.641], [7.461, 0.874, 15.024], [3.475, 10.166, 25.398], [6.14, 1.423, 24.296], [7.255, 3.174, 23.998], [4.727, 6.672, 23.813], [6.14, 8.42, 24.296], [10.246, 7.871, 19.713], [4.77, 1.42, 25.77], [10.261, 2.968, 20.163], [7.585, 4.923, 25.814], [9.741, 9.904, 21.672], [7.211, 6.856, 19.695], [0.574, 4.587, 22.119], [7.252, 10.172, 24.001], [5.475, 5.38, 17.331], [3.475, 3.165, 25.398], [8.732, 3.171, 25.378], [10.024, 8.421, 25.745], [7.584, 1.424, 25.813], [9.98, 6.67, 23.79], [3.474, 6.666, 25.395], [4.727, 10.171, 23.814], [0.422, 10.315, 20.002], [1.969, 2.691, 21.289], [2.327, 8.415, 25.814], [8.696, 1.264, 21.741], [2.327, 4.916, 25.813], [4.77, 8.417, 25.771], [0.895, 1.416, 24.278], [7.668, 8.508, 17.394], [0.58, 1.579, 18.389], [0.895, 4.916, 24.276], [0.752, 8.523, 22.06], [2.327, 1.415, 25.818], [5.161, 3.258, 21.503], [8.732, 6.67, 25.378], [10.228, 6.49, 21.361], [2.454, 9.764, 18.293], [10.025, 4.918, 25.746], [-0.063, 3.457, 17.936], [10.022, 1.42, 25.746], [4.77, 4.919, 25.772], [5.966, 8.532, 22.136], [4.728, 3.173, 23.815], [6.094, 1.409, 22.16], [9.682, 10.811, 17.662], [1.693, 8.664, 20.095], [5.992, 5.004, 22.162], [2.01, 3.164, 24.0], [4.69, 3.652, 17.691], [0.894, 8.417, 24.276], [8.731, 10.17, 25.378], [4.737, 10.262, 21.75], [7.254, 6.671, 23.999], [4.705, 6.412, 20.17], [0.264, 5.504, 15.917], [7.585, 8.42, 25.812], [6.14, 4.922, 24.296], [9.98, 10.17, 23.791], [3.655, 1.686, 21.739], [8.258, 10.029, 20.16], [6.65, 3.028, 16.495], [10.31, 4.023, 19.162], [4.42, 4.211, 14.156], [4.373, 3.429, 12.693], [7.728, 1.689, 18.811], [3.298, 4.362, 21.142], [1.607, 2.788, 14.76], [7.362, 3.03, 20.897], [3.132, 5.868, 19.872], [2.233, 2.425, 15.977], [4.953, 8.419, 17.842], [3.314, 9.295, 20.938], [2.572, 7.192, 18.794], [8.582, 5.311, 21.763], [5.84, 10.77, 20.029], [3.421, 2.996, 16.277], [-0.154, 7.991, 17.007], [8.218, 5.908, 17.019], [4.718, 11.222, 17.471], [5.156, 3.145, 19.506], [7.322, 1.212, 20.361], [3.08, 4.679, 18.568], [7.611, 2.524, 15.168], [1.903, 6.605, 21.016], [4.892, 1.84, 12.729], [0.702, 1.458, 22.22], [3.913, 9.742, 17.339], [3.522, 9.505, 15.728], [10.303, 5.292, 19.58], [9.384, 2.968, 15.175], [2.164, 2.092, 19.482], [1.622, 1.489, 16.719], [9.579, 6.657, 16.183]]}, "run_times": ["melt and quench of 2 cells with the learned potential PET-MAD, 64 runs (176 atoms): 3,810 to 7,221 s each on 4 vCPUs (AMD EPYC).", "r²SCAN relaxation, 127 runs (176 atoms): 197 to 989 s each on 16 vCPUs (AMD EPYC, Intel Xeon).", "HSE06 single point, 3 runs (176 atoms): 1,290 to 1,454 s each on 16 vCPUs (AMD EPYC, Intel Xeon)."]}